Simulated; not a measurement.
{"material": "amorphous Hf₇₁Al₂₉ oxynitride with 49% N", "nominal_atomic_percent": {"Al": 11.65, "Hf": 28.51, "N": 29.32, "O": 30.52}, "how_its_cells_were_made": "The learned potential PET-MAD-S 1.6 cooled 6 melts of about 102 atoms (starting temperature 4300 to 4500 K) at 95 to 290 K/ps, with its pressure corrected to DFT's, to 45% of their starting temperature, and then to 300 K in a few ps. VASP, in r²SCAN+rVV10 without spin, then relaxed each glass's atoms and volume at 0 K. Springs kept the hot anions from pairing. So fast a quench leaves more disorder than a real glass has, and the composition may really crystallise or unmix.", "cell": "Number 1 of 6. One cell's values scatter about the glass's.", "atoms_in_the_cell": {"Al": 12, "Hf": 29, "N": 30, "O": 31}, "structure": {"method": "A learned potential's quench, last relaxed in r²SCAN+rVV10 by our DFT code.", "cubic_cell_side_angstrom": 10.743, "positions_angstrom": {"Al": [[10.52, 0.15, 8.44], [5.81, 6.42, 0.18], [1.62, 8.57, 4.48], [9.05, 9.46, 9.93], [5.15, 3.52, 5.67], [8.77, 1.01, 5.69], [9.52, 1.44, 0.72], [8.43, 3.52, 4.49], [3.35, 5.27, 9.96], [10.6, 3.56, 6.33], [1.91, 5.58, 7.35], [5.65, 7.79, 2.55]], "Hf": [[7.61, 6.33, 5.15], [9.59, 5.04, 9.06], [6.91, 0.98, 2.67], [7.01, 8.1, 7.8], [0.55, 9.68, 1.23], [10.6, 4.15, 1.51], [8.66, 6.9, 1.39], [2.5, 0.94, 6.44], [10.0, 7.53, 7.19], [6.53, 5.2, 8.27], [1.37, 2.93, 9.41], [7.04, 3.15, 0.24], [6.32, 9.81, 5.22], [10.6, 5.88, 4.32], [0.66, 7.49, 10.08], [3.92, 10.49, 3.33], [2.81, 0.14, 9.33], [3.5, 2.89, 1.43], [0.79, 0.8, 3.86], [3.85, 8.31, 8.11], [2.45, 3.71, 4.45], [4.51, 6.96, 5.3], [6.11, 10.61, 10.54], [7.56, 2.16, 7.86], [2.55, 5.98, 2.16], [3.3, 8.53, 0.56], [5.78, 4.63, 2.8], [4.52, 2.82, 8.79], [9.36, 8.9, 4.28]], "N": [[8.07, 8.32, 5.9], [5.69, 2.69, 1.77], [7.92, 3.76, 9.1], [0.2, 7.77, 5.36], [7.71, 0.83, 0.77], [0.53, 6.37, 8.3], [1.3, 1.16, 8.23], [5.92, 3.37, 7.29], [8.36, 6.51, 8.27], [4.41, 9.56, 9.79], [4.86, 8.8, 3.93], [10.09, 9.05, 8.45], [5.14, 4.63, 9.94], [6.11, 6.47, 3.75], [0.04, 3.68, 8.14], [1.56, 7.54, 1.25], [0.96, 2.26, 5.31], [10.02, 5.67, 0.27], [3.27, 1.95, 10.28], [2.26, 4.49, 0.5], [4.43, 6.92, 1.35], [9.26, 5.11, 5.63], [5.3, 8.71, 6.72], [1.59, 9.43, 10.17], [9.09, 7.07, 3.34], [9.71, 8.46, 0.55], [1.12, 4.78, 3.1], [6.17, 6.24, 6.56], [3.83, 4.38, 2.85], [2.32, 10.37, 4.74]], "O": [[3.11, 6.83, 6.89], [2.69, 9.76, 7.48], [7.65, 9.9, 3.6], [8.86, 2.75, 6.12], [7.37, 9.48, 9.39], [2.95, 7.0, 9.63], [8.82, 3.08, 1.1], [10.01, 0.0, 5.04], [6.98, 5.24, 1.07], [10.53, 0.73, 2.04], [8.29, 1.79, 3.94], [2.46, 1.93, 2.89], [3.99, 1.2, 7.78], [0.47, 9.3, 3.26], [9.32, 4.33, 3.16], [5.47, 0.71, 4.18], [5.82, 7.06, 9.21], [5.36, 10.45, 1.67], [9.15, 0.87, 7.63], [0.24, 2.57, 0.25], [2.66, 7.17, 4.02], [2.83, 4.33, 8.42], [6.18, 1.68, 9.47], [6.83, 7.8, 1.13], [2.66, 10.02, 1.81], [9.98, 0.24, 10.2], [4.04, 4.88, 5.36], [3.74, 2.38, 5.47], [6.59, 3.85, 4.52], [1.26, 4.84, 5.86], [7.1, 0.61, 6.28]]}}, "density": {"method": "The volume that VASP's r²SCAN+rVV10 gave after the learned potential's quench.", "known_error": "It was 4% from the measured density (root mean square) in 45 oxide glasses and dense films.", "g_per_cm3": 8.59}, "thermal_conductivity": {"method": "Calculated by the harmonic theory of Allen and Feldman, in r²SCAN+rVV10 without spin, by our plane-wave PAW DFT code. That relaxed the cell's atoms again at its volume, to 0.003 eV/Å, and found its force constants by perturbation theory, at 500 eV and Γ. They were interpolated to 4×4×4 wavevectors, with the long-ranged forces of the Born charges. A mode's diffusivity sums its couplings to the others by the heat flux, and we gave that sum's delta function a Gaussian's standard deviation of 1.2 meV, which is four spacings of the lower half of the modes. The modes have Bose–Einstein statistics, and the structure is frozen at every temperature. Anharmonicity, the long free paths of sound waves, any electrons' heat and a film's interfaces are left out.", "known_error": "It usually reads low, and it failed its check on films. For about 55 bulk oxide glasses at room temperature, it gave a median 0.8 of the measured value, and 0.65 to 1.1 for eight in ten. About a quarter of those were measured as diffusivities, which we multiplied by our own heat capacities. For 19 oxide and nitride films the median was 0.8 too, but that range was 0.5 to 1.6, and it predicted the changes between one laboratory's films no better than assuming none. In–Zn and In–Ga–Zn oxides read 0.45 to 0.75, and no oxide of Hf or Zr could be checked. Other temperatures are nearly unchecked, and the cold values can be much lower still, as Si₃N₄'s was at 100 K.", "at_300_k_w_per_m_k": 0.794, "along_x_y_and_z_at_300_k_w_per_m_k": [0.769, 0.765, 0.846], "by_temperature_w_per_m_k": {"100 K": 0.368, "150 K": 0.516, "200 K": 0.635, "250 K": 0.726, "300 K": 0.794, "400 K": 0.881, "500 K": 0.931, "600 K": 0.961}}, "dielectric_response": {"method": "Perturbation theory in r²SCAN+rVV10 by our DFT code, on a shifted 2×2×2 mesh, with the ions' part from the harmonic modes at Γ. One soft mode can dominate that part in a cell.", "known_error": "These weren't themselves checked against measurements. In 356 oxide cells both constants were a median 2% above those of a method in VASP, whose static constant erred by about 25% against measured oxides. That one was 1.6 to 1.8 times too high for five of nine films with much La or Zr, and only 0.4 to 0.6 of the four highest measured constants, those of Nb₂O₅, SrTa₂O₆, LaLuO₃ and a bismuth borate.", "electronic_dielectric_constant": 5.53, "static_dielectric_constant": 22.8, "mean_born_charges_e": {"Al": 3.04, "Hf": 4.76, "N": -3.19, "O": -2.55}}, "notes_on_the_results": {"remarks": ["1 of the 6 melts showed Bragg peaks at first, and ended amorphous only when cooled again, faster."]}, "run_times": ["r²SCAN+rVV10 relaxation, perturbation theory with a field and Allen–Feldman sums in our DFT code (102 atoms): 771 s on 16 vCPUs (AMD EPYC)."]}